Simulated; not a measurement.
{"subject": "A step of wet etching: the Si–Ge bond of Si(OH)₂–Ge on an edge of a ten-atom cage cut from silicon and capped with H, as on a (100) face, with Si elsewhere, attacked in water by F⁻, with 3 further water molecules", "context": "The cluster is a free molecule that stands for one site of SiGe, with no lattice to hold it. The etchant is met in ammonium fluoride and buffered HF. Clusters and etchants are crossed systematically, so this needn't be a workable etch, and one step's rate isn't a film's etch rate.", "cluster_smiles": "O[Si:1]1(O)[SiH]2[SiH2][SiH]3[SiH2][SiH]([SiH2]2)[SiH2][GeH:2]1[SiH2]3", "etchant_smiles": "[F-:3]", "numbered_atoms": "1 is the centre, 2 leaves it, and 3 or an atom like it attacks. Protons on N, O, S and halogens are free to move, so the names are of the starting forms.", "total_charge": -1, "method": {"search": "A learned potential (OrbMol-v2), with a correction for the solvent that we fitted to DFT, searched at random for the complexes, intermediates and saddles, with protons passing directly or by way of the other molecules. It kept only paths on which the named etchant breaks the named bond, though a water may bind the centre too, and which leave the cluster's other bonds whole. So an attack by another of the molecules, on another bond or on a capping group may be faster. Most of that search ran on a quicker network that we taught to copy the potential, which then refined the lowest. All structures are closed shells, so no path by way of radicals, or of the solid's own electrons and holes, was searched.", "structures_and_vibrations": "B3LYP-D4 in PySCF, in a C-PCM continuum of water with SMD's radii (but at least 2 Å for metals), then converged the lowest candidates, followed each saddle downhill to both its ends by relaxations in short steps, and gave the vibrations, by differences of its forces. Its basis is def2-SVP on H to F, and def2-TZVP on heavier atoms without the main groups' f functions, with diffuse functions on N, chalcogens and halogens. Every structure, vibration and energy here is from DFT or beyond. ", "energies": "Final energies are single points by PySCF, in the def2-TZVPD basis with density fitting, in SMD's continuum of water at 25 °C, with SMD18's radii for Br and I and at least 2 Å for each metal. Elements past Kr have def2's scalar-relativistic core potentials, and there is no other relativity, no spin–orbit coupling and no counterpoise correction. The second continuum is C-PCM, with 1.2 times the van der Waals radii (1.32 Å for H, and at least 2.4 Å for metals) and no surface tensions. The values in a vacuum are on the same structures. There most ions with two or more negative charges don't bind their last electrons, which only the basis holds in.", "charges_and_bond_orders": "Charges, Wiberg's bond orders (both in intrinsic atomic orbitals) and frontier levels are ωB97M-V's in SMD. Atoms are numbered by their lines in that point's own structure, and angles are in degrees.", "free_energies": "A free energy adds to each method's energy the zero-point and thermal terms of a rigid rotor and harmonic oscillator, with Grimme's free-rotor entropy for soft modes, at 1 mol/L. Each state is the lowest arrangement that was found for it, with no symmetry number or entropy of conformers, so values are for one bond. Changes of conformer and of hydrogen bonds, the moves of protons away from an intermediate's centre or within the reactants' and products' complexes, and a metal's uptake of water are all taken to be fast.", "barriers_and_rates": "The barrier is the largest rise in free energy along the path, from the separate reactants, their complex, or any intermediate that is reached before that rise's top. B3LYP-D4, with estimated thermal terms, judges which minima off the path are so reached. But where such a minimum seemed deep enough to raise the barrier, and its way in lay within about 30 kJ/mol of that top, ωB97M-V at 25 °C settles it for all methods. Every method's barrier is along the path that is lowest by ωB97M-V, which needn't be its own lowest. Rates are Eyring's, with no tunnelling or recrossing. The continuum is that of pure water at 25 °C at every temperature, which is a rough stand-in for a hot or concentrated bath, and its own entropy is counted in the energy. Bringing molecules together costs a gas's entropy here, so a barrier from the separate reactants probably grows too fast with temperature, by roughly 15 kJ/mol in 100 K, and these rates give no reliable activation energy."}, "known_errors": "These calculations missed their check against measurements, in every method. On 31 measured rates of molecules in water, ωB97M-V's barriers are 13 kJ/mol (17%) off on average, which is over a hundredfold in rate. It orders 49 of 53 clearly different pairs of molecules' rates rightly, but its differences are about as far off as the measured ones are large. Against 19 etch rates of Si, Ge and their compounds, each taken as one site's barrier, it's 27 kJ/mol (30%) off, and orders only 16 of 21 clear pairs rightly, so it doesn't predict selectivities. Its 22 activation energies are 30 kJ/mol (51%) too low on average. No molecule tested an oxidation, fluoride's attack on Si, or any bond of Si or Ge but Si–O, and nothing tested HfO₂, ZrO₂, a low-k film or any III–V compound but AlN. For bonds of Ge, ωB97M-V rightly makes SiGe slower than Si in TMAH, but with a barrier 40 kJ/mol (46%) too high. That of Ge in H₂O₂ is 57 (83%) too high, which wrongly makes it slower than Si there, though it really etches far faster. In our own tests, three new searches in place of the one, with an earlier and less thorough way of following them up, moved 102 barriers by 4 kJ/mol (6%) on average, 13 of them by over 10, and by at most 26. Converging and vibrating the structures again in a triple-zeta basis on every atom moved 21 smaller cases' barriers by 1.2 kJ/mol (1.4%) on average, and by at most 4. The forces leave out the grid's response. Adding it, on a finer grid, moved 34 structures' free energies by 0.3 kJ/mol on average (0.4% of a typical barrier), and by at most 3.", "separate_reactants": {"about": "The zero of every level is the cluster alone at 1 mol/L, and the etchant together with its waters at 1 mol/L, each in the continuum.", "cluster": {"centre": "Si2", "centre's_charge": 1.15, "centre's_neighbours": [{"atoms": "Si2–Ge11", "group": "GeH(Si)(Si), which leaves", "length_ang": 2.4, "bond_order": 0.89, "charge": -0.18}, {"atoms": "Si2–O1", "group": "OH", "length_ang": 1.663, "bond_order": 0.76, "charge": -0.9, "hydrogen_bonds_accepted": 0, "angle_from_the_leaving_atom": 110}, {"atoms": "Si2–O3", "group": "OH", "length_ang": 1.663, "bond_order": 0.76, "charge": -0.9, "hydrogen_bonds_accepted": 0, "angle_from_the_leaving_atom": 111}, {"atoms": "Si2–Si4", "group": "SiH(Si)(Si)", "length_ang": 2.342, "bond_order": 0.94, "charge": -0.01, "angle_from_the_leaving_atom": 111}], "highest_filled_eV": -8.875, "lowest_empty_eV": 0.431}, "etchant_with_its_waters": {"molecules": "F⁻ + 3 H₂O", "highest_filled_eV": -11.043, "imaginary_modes_counted_as_real_per_cm": ["44i"]}}, "mechanism": "associative: the centre takes a new group, and the bond breaks afterwards", "lowest_path_found": [{"point": "the reactants' complex", "molecules": "GeSi₉H₁₆O₂ + F⁻ + 3 H₂O", "free_energy_at_25_C_kJ_per_mol": {"ωB97M-V": 10.8, "PBE0-D3(BJ)": 6.6, "r²SCAN-D4": 2.3, "LC-ωPBE-D3(BJ)": 13.7, "ωB97M-V in C-PCM": 9.0}, "energy_without_thermal_terms_by_ωB97M-V_kJ_per_mol": -63.3, "centre": "Si2", "centre's_charge": 1.16, "centre's_neighbours": [{"atoms": "Si2–Ge11", "group": "GeH(Si)(Si), which leaves", "length_ang": 2.409, "bond_order": 0.87, "charge": -0.2}, {"atoms": "Si2–O1", "group": "OH", "length_ang": 1.643, "bond_order": 0.8, "charge": -0.94, "hydrogen_bonds_accepted": 0, "angle_from_the_leaving_atom": 111}, {"atoms": "Si2–O3", "group": "OH", "length_ang": 1.655, "bond_order": 0.77, "charge": -0.93, "hydrogen_bonds_accepted": 0, "angle_from_the_leaving_atom": 108}, {"atoms": "Si2–Si4", "group": "SiH(Si)(Si)", "length_ang": 2.349, "bond_order": 0.93, "charge": -0.02, "angle_from_the_leaving_atom": 110}]}, {"point": "saddle 1", "what": "Between the two ends of its descents, Si2–F13 forms.", "unstable_mode_per_cm": "147i", "that_mode_mostly_changes": ["Si2–F13"], "free_energy_at_25_C_kJ_per_mol": {"ωB97M-V": 34.1, "PBE0-D3(BJ)": 41.9, "r²SCAN-D4": 29.1, "LC-ωPBE-D3(BJ)": 48.7, "ωB97M-V in C-PCM": 28.1}, "energy_without_thermal_terms_by_ωB97M-V_kJ_per_mol": -41.8, "centre": "Si2", "centre's_charge": 1.22, "centre's_neighbours": [{"atoms": "Si2–Ge11", "group": "GeH(Si)(Si), which leaves", "length_ang": 2.44, "bond_order": 0.82, "charge": -0.19}, {"atoms": "Si2–O1", "group": "OH", "length_ang": 1.655, "bond_order": 0.77, "charge": -0.91, "hydrogen_bonds_accepted": 0, "angle_from_the_leaving_atom": 96}, {"atoms": "Si2–O3", "group": "OH", "length_ang": 1.672, "bond_order": 0.73, "charge": -0.91, "hydrogen_bonds_accepted": 0, "angle_from_the_leaving_atom": 96}, {"atoms": "Si2–Si4", "group": "SiH(Si)(Si)", "length_ang": 2.356, "bond_order": 0.88, "charge": -0.04, "angle_from_the_leaving_atom": 104}, {"atoms": "Si2–F13", "group": "F", "length_ang": 2.267, "bond_order": 0.18, "charge": -0.67, "hydrogen_bonds_accepted": 2, "angle_from_the_leaving_atom": 174}]}, {"point": "intermediate 1", "what": "an adduct", "molecules": "GeSi₉H₁₆O₂F⁻ + 3 H₂O", "free_energy_at_25_C_kJ_per_mol": {"ωB97M-V": 9.4, "PBE0-D3(BJ)": 16.6, "r²SCAN-D4": 6.5, "LC-ωPBE-D3(BJ)": 37.9, "ωB97M-V in C-PCM": 1.1}, "energy_without_thermal_terms_by_ωB97M-V_kJ_per_mol": -64.1, "centre": "Si2", "centre's_charge": 1.47, "centre's_neighbours": [{"atoms": "Si2–Ge11", "group": "GeH(Si)(Si), which leaves", "length_ang": 2.894, "bond_order": 0.38, "charge": -0.39}, {"atoms": "Si2–O1", "group": "OH", "length_ang": 1.661, "bond_order": 0.72, "charge": -0.89, "hydrogen_bonds_accepted": 1, "angle_from_the_leaving_atom": 89}, {"atoms": "Si2–O3", "group": "OH", "length_ang": 1.673, "bond_order": 0.72, "charge": -0.91, "hydrogen_bonds_accepted": 0, "angle_from_the_leaving_atom": 79}, {"atoms": "Si2–Si4", "group": "SiH(Si)(Si)", "length_ang": 2.34, "bond_order": 0.88, "charge": -0.05, "angle_from_the_leaving_atom": 88}, {"atoms": "Si2–F13", "group": "F", "length_ang": 1.694, "bond_order": 0.51, "charge": -0.64, "hydrogen_bonds_accepted": 0, "angle_from_the_leaving_atom": 174}]}, {"point": "saddle 2", "what": "Between the two ends of its descents, Si2–Ge11 breaks.", "unstable_mode_per_cm": "54i", "that_mode_mostly_changes": ["Si2–Ge11"], "free_energy_at_25_C_kJ_per_mol": {"ωB97M-V": 9.7, "PBE0-D3(BJ)": 17.6, "r²SCAN-D4": 8.2, "LC-ωPBE-D3(BJ)": 39.6, "ωB97M-V in C-PCM": 1.4}, "energy_without_thermal_terms_by_ωB97M-V_kJ_per_mol": -64.7, "centre": "Si2", "centre's_charge": 1.51, "centre's_neighbours": [{"atoms": "Si2–Ge11", "group": "GeH(Si)(Si), which leaves", "length_ang": 3.031, "bond_order": 0.29, "charge": -0.42}, {"atoms": "Si2–O1", "group": "OH", "length_ang": 1.653, "bond_order": 0.73, "charge": -0.89, "hydrogen_bonds_accepted": 1, "angle_from_the_leaving_atom": 88}, {"atoms": "Si2–O3", "group": "OH", "length_ang": 1.666, "bond_order": 0.73, "charge": -0.91, "hydrogen_bonds_accepted": 0, "angle_from_the_leaving_atom": 77}, {"atoms": "Si2–Si4", "group": "SiH(Si)(Si)", "length_ang": 2.334, "bond_order": 0.89, "charge": -0.05, "angle_from_the_leaving_atom": 85}, {"atoms": "Si2–F13", "group": "F", "length_ang": 1.677, "bond_order": 0.53, "charge": -0.63, "hydrogen_bonds_accepted": 0, "angle_from_the_leaving_atom": 174}]}, {"point": "intermediate 2", "what": "an intermediate with the bond broken and a new group on the centre", "molecules": "GeSi₉H₁₆O₂F⁻ + 3 H₂O", "free_energy_at_25_C_kJ_per_mol": {"ωB97M-V": -8.9, "PBE0-D3(BJ)": -3.7, "r²SCAN-D4": -15.7, "LC-ωPBE-D3(BJ)": 23.8, "ωB97M-V in C-PCM": -19.0}, "energy_without_thermal_terms_by_ωB97M-V_kJ_per_mol": -81.2, "centre": "Si2", "centre's_charge": 1.62, "centre's_neighbours": [{"atoms": "Si2–Ge11", "group": "GeH(Si)(Si), which leaves", "length_ang": 4.261, "bond_order": 0, "charge": -0.48}, {"atoms": "Si2–O1", "group": "OH", "length_ang": 1.625, "bond_order": 0.81, "charge": -0.94, "hydrogen_bonds_accepted": 0, "angle_from_the_leaving_atom": 150}, {"atoms": "Si2–O3", "group": "OH", "length_ang": 1.642, "bond_order": 0.74, "charge": -0.9, "hydrogen_bonds_accepted": 1, "angle_from_the_leaving_atom": 43}, {"atoms": "Si2–Si4", "group": "SiH(Si)(Si)", "length_ang": 2.339, "bond_order": 0.89, "charge": -0.1, "angle_from_the_leaving_atom": 79}, {"atoms": "Si2–F13", "group": "F", "length_ang": 1.63, "bond_order": 0.6, "charge": -0.59, "hydrogen_bonds_accepted": 0, "angle_from_the_leaving_atom": 97}]}, {"point": "saddle 3", "what": "Between the two ends of its descents, H18 moves from O3 to Ge11.", "unstable_mode_per_cm": "1441i", "that_mode_mostly_changes": ["O3–H18", "Ge11–H18"], "free_energy_at_25_C_kJ_per_mol": {"ωB97M-V": 13.0, "PBE0-D3(BJ)": 13.2, "r²SCAN-D4": -7.3, "LC-ωPBE-D3(BJ)": 35.5, "ωB97M-V in C-PCM": 5.5}, "energy_without_thermal_terms_by_ωB97M-V_kJ_per_mol": -48.1, "centre": "Si2", "centre's_charge": 1.61, "centre's_neighbours": [{"atoms": "Si2–Ge11", "group": "GeH₂(Si)(Si), which leaves", "length_ang": 4.144, "bond_order": 0, "charge": -0.27}, {"atoms": "Si2–O1", "group": "OH", "length_ang": 1.644, "bond_order": 0.75, "charge": -0.95, "hydrogen_bonds_accepted": 0, "angle_from_the_leaving_atom": 111}, {"atoms": "Si2–O3", "group": "O", "length_ang": 1.604, "bond_order": 0.89, "charge": -1.0, "hydrogen_bonds_accepted": 2, "angle_from_the_leaving_atom": 40}, {"atoms": "Si2–Si4", "group": "SiH(Si)(Si)", "length_ang": 2.348, "bond_order": 0.86, "charge": -0.1, "angle_from_the_leaving_atom": 82}, {"atoms": "Si2–F13", "group": "F", "length_ang": 1.639, "bond_order": 0.59, "charge": -0.6, "hydrogen_bonds_accepted": 0, "angle_from_the_leaving_atom": 142}], "other_changing_bonds": [{"atoms": "O3–H18", "length_ang": 1.301, "bond_order": 0.33}, {"atoms": "Ge11–H18", "length_ang": 1.787, "bond_order": 0.59}]}, {"point": "the products' complex", "molecules": "GeSi₉H₁₆O₂F⁻ + 3 H₂O", "free_energy_at_25_C_kJ_per_mol": {"ωB97M-V": -49.3, "PBE0-D3(BJ)": -31.8, "r²SCAN-D4": -52.5, "LC-ωPBE-D3(BJ)": -31.3, "ωB97M-V in C-PCM": -47.5}, "energy_without_thermal_terms_by_ωB97M-V_kJ_per_mol": -116.8, "centre": "Si2", "centre's_charge": 1.58, "centre's_neighbours": [{"atoms": "Si2–Ge11", "group": "GeH₂(Si)(Si), which leaves", "length_ang": 4.228, "bond_order": 0, "charge": 0.06}, {"atoms": "Si2–O1", "group": "OH", "length_ang": 1.648, "bond_order": 0.74, "charge": -0.94, "hydrogen_bonds_accepted": 0}, {"atoms": "Si2–O3", "group": "O", "length_ang": 1.581, "bond_order": 1.01, "charge": -1.07, "hydrogen_bonds_accepted": 2}, {"atoms": "Si2–Si4", "group": "SiH(Si)(Si)", "length_ang": 2.358, "bond_order": 0.85, "charge": -0.1}, {"atoms": "Si2–F13", "group": "F", "length_ang": 1.655, "bond_order": 0.56, "charge": -0.61, "hydrogen_bonds_accepted": 0}]}], "barrier": {"at_25_C_kJ_per_mol": {"ωB97M-V": 34.1, "PBE0-D3(BJ)": 41.9, "r²SCAN-D4": 29.1, "LC-ωPBE-D3(BJ)": 48.7, "ωB97M-V in C-PCM": 28.1}, "range_over_the_methods_kJ_per_mol": 20.6, "that_range_as_percent_of_ωB97M-V's_barrier": 60, "by_ωB97M-V_it_runs": "from the separate reactants to saddle 1", "its_parts_by_ωB97M-V_kJ_per_mol": {"energy_in_a_vacuum": -161.1, "the_continuum": 119.2, "zero_point_energy": 14.0, "thermal_enthalpy": -4.3, "minus_T_times_entropy": 66.2}, "the_same_rise_by_the_structures'_B3LYP-D4_kJ_per_mol": 50.7}, "rates": [{"celsius": 25, "barrier_by_ωB97M-V_kJ_per_mol": 34.1, "log10_of_the_rate_per_second_with_1_mol_per_L_of_etchant": {"ωB97M-V": 6.8, "PBE0-D3(BJ)": 5.5, "r²SCAN-D4": 7.7, "LC-ωPBE-D3(BJ)": 4.3, "ωB97M-V in C-PCM": 7.9}, "log10_of_the_dilute_rate_constant_from_the_separate_reactants_by_ωB97M-V_L_per_mol_s": 6.8}, {"celsius": 80, "barrier_by_ωB97M-V_kJ_per_mol": 45.9, "log10_of_the_rate_per_second_with_1_mol_per_L_of_etchant": {"ωB97M-V": 6.1, "PBE0-D3(BJ)": 4.9, "r²SCAN-D4": 6.8, "LC-ωPBE-D3(BJ)": 3.9, "ωB97M-V in C-PCM": 7.0}}], "net_reaction": {"about": "That bond's reaction with the neutral reagent, between separate molecules in the continuum with no explicit water, each at 1 mol/L but for water, which is pure. Against eight measured equilibria, ωB97M-V's net reactions are 28 kJ/mol (109%) too favourable for the four in which HF replaces a borate's OH, and 6 (47%) off on average for the rest. Against the NBS tables (Wagman et al., J. Phys. Chem. Ref. Data 11, Suppl. 2, 1982), ωB97M-V in SMD hydrates a lone HF 14 kJ/mol (43%) too weakly, and a water 4 kJ/mol (16%) too strongly, which by itself makes the side with HF too high.", "smiles": "F + O[Si]1(O)[SiH]2[SiH2][SiH]3[SiH2][SiH]([SiH2]2)[SiH2][GeH]1[SiH2]3 >> O[Si](O)(F)[SiH]1[SiH2][SiH]2[SiH2][GeH2][SiH2][SiH]([SiH2]2)[SiH2]1", "free_energy_at_25_C_kJ_per_mol": {"ωB97M-V": -96.2, "PBE0-D3(BJ)": -77.3, "r²SCAN-D4": -97.2, "LC-ωPBE-D3(BJ)": -82.4, "ωB97M-V in C-PCM": -93.2}, "energy_without_thermal_terms_by_ωB97M-V_kJ_per_mol": -129.9}, "other_saddles_or_held_points": {"about": "These are the structures' own B3LYP-D4 energies, with no thermal terms, above the reactants' complex. None is on the paths above.", "list": [{"between": ["the reactants' complex", "intermediate 2"], "is_a_saddle": true, "energy_kJ_per_mol": 67.2, "changing_bonds_ang": ["Si–Ge 2.55", "Si–F 1.78"]}]}, "starts_in_the_search": 10220, "series": ["M(OH)₂–M′ in a ten-atom cage, as on a (100) face, in which what changes is the elements", "Si(OH)₂–Ge on an edge of a ten-atom cage cut from silicon and capped with H, as on a (100) face, with Si elsewhere with each etchant"], "structures_ang": {"the separate cluster": ["O 2.396 -1.048 -2.482", "Si 1.957 0.126 -1.388", "O 2.993 1.426 -1.440", "Si -0.138 0.924 -2.066", "Si -0.821 2.575 -0.543", "Si -0.976 1.686 1.625", "Si -2.504 -0.097 1.616", "Si -1.804 -1.776 0.129", "Si -1.653 -0.868 -2.031", "Si 0.284 -2.594 0.819", "Ge 1.867 -0.798 0.825", "Si 1.120 0.905 2.333", "H 3.134 -1.639 -2.262", "H 3.863 1.353 -1.016", "H -0.049 1.498 -3.440", "H 0.149 3.705 -0.560", "H -2.150 3.110 -0.949", "H -1.461 2.748 2.555", "H -3.848 0.401 1.209", "H -2.624 -0.662 2.989", "H -2.806 -2.882 0.126", "H -1.213 -1.916 -2.994", "H -2.998 -0.393 -2.458", "H 0.743 -3.668 -0.104", "H 0.164 -3.183 2.181", "H 3.261 -1.318 1.254", "H 2.102 2.024 2.358", "H 1.012 0.361 3.715"], "the reactants' complex": ["O -2.212 1.720 0.218", "Si -1.166 0.842 -0.696", "O -1.877 0.172 -2.033", "Si 0.500 2.285 -1.507", "Si 1.795 3.132 0.257", "Si 2.825 1.383 1.436", "Si 4.171 0.141 -0.033", "Si 2.878 -0.742 -1.782", "Si 1.877 1.038 -2.942", "Si 1.254 -2.172 -0.875", "Ge -0.165 -0.926 0.597", "Si 1.176 -0.009 2.356", "F -3.797 0.434 1.675", "O -2.608 -0.714 3.708", "O -2.959 -2.236 -1.628", "O -4.509 -1.765 0.532", "H -2.862 1.214 0.815", "H -2.292 -0.729 -1.924", "H -0.112 3.417 -2.265", "H 2.840 4.049 -0.279", "H 0.937 3.923 1.184", "H 3.675 1.954 2.522", "H 4.836 -0.965 0.713", "H 5.241 1.014 -0.592", "H 3.765 -1.500 -2.715", "H 2.951 1.903 -3.509", "H 1.076 0.513 -4.082", "H 1.932 -3.288 -0.158", "H 0.439 -2.774 -1.968", "H -1.223 -1.881 1.203", "H 1.823 -1.096 3.144", "H 0.328 0.780 3.291", "H -2.004 -1.351 3.299", "H -3.047 -0.266 2.937", "H -3.529 -2.096 -0.825", "H -2.249 -2.827 -1.335", "H -5.445 -1.681 0.295", "H -4.264 -0.895 0.964"], "saddle 1": ["O 0.790 2.195 0.447", "Si 1.194 0.632 0.080", "O 2.794 0.268 -0.244", "Si -0.133 -1.083 0.998", "Si -2.401 -0.483 0.866", "Si -3.131 -0.282 -1.355", "Si -2.821 -2.346 -2.430", "Si -0.553 -2.955 -2.401", "Si 0.156 -3.101 -0.171", "Si 0.715 -1.301 -3.469", "Ge 0.468 0.743 -2.248", "Si -1.842 1.347 -2.440", "F 2.075 0.600 2.169", "O 0.498 1.173 4.174", "O 1.025 3.584 2.860", "O 3.658 2.626 2.653", "H 0.904 2.564 1.355", "H 3.295 0.152 0.581", "H 0.137 -1.392 2.432", "H -3.231 -1.511 1.558", "H -2.623 0.807 1.582", "H -4.582 0.071 -1.379", "H -3.303 -2.260 -3.839", "H -3.631 -3.396 -1.749", "H -0.390 -4.281 -3.068", "H -0.614 -4.177 0.519", "H 1.592 -3.504 -0.134", "H 2.143 -1.729 -3.505", "H 0.267 -1.161 -4.885", "H 1.271 1.826 -3.028", "H -2.094 2.673 -1.807", "H -2.278 1.454 -3.863", "H -0.382 0.797 4.021", "H 1.058 0.850 3.417", "H 2.001 3.470 2.886", "H 0.703 2.866 3.450", "H 4.136 2.463 3.480", "H 3.129 1.800 2.488"], "intermediate 1": ["O 0.338 2.651 -1.061", "Si -0.740 1.524 -1.632", "O -2.366 1.919 -1.599", "Si -0.031 -0.684 -1.935", "Si -1.846 -2.178 -1.926", "Si -2.619 -2.700 0.223", "Si -0.815 -3.673 1.368", "Si 0.896 -2.094 1.663", "Si 1.649 -1.366 -0.436", "Si 0.007 -0.217 2.741", "Ge -1.420 0.835 1.095", "Si -3.279 -0.705 1.259", "F -0.512 1.985 -3.245", "O 2.838 2.583 -2.187", "O 1.468 2.991 1.372", "O 3.932 2.359 0.317", "H 0.600 2.682 -0.106", "H -2.693 2.268 -2.444", "H 0.582 -0.832 -3.297", "H -1.412 -3.430 -2.614", "H -2.950 -1.601 -2.748", "H -3.719 -3.706 0.109", "H -0.311 -4.858 0.614", "H -1.262 -4.169 2.703", "H 2.037 -2.732 2.389", "H 2.623 -0.253 -0.248", "H 2.396 -2.474 -1.103", "H 1.161 0.661 3.123", "H -0.606 -0.632 4.041", "H -1.995 2.050 1.940", "H -4.477 -0.210 0.512", "H -3.779 -1.032 2.632", "H 1.907 2.671 -1.869", "H 3.033 3.419 -2.638", "H 1.261 2.356 2.076", "H 2.382 2.751 1.079", "H 3.629 2.427 -0.623", "H 4.093 1.413 0.454"], "saddle 2": ["O 0.342 2.684 -1.098", "Si -0.725 1.586 -1.721", "O -2.342 1.977 -1.633", "Si -0.050 -0.639 -1.914", "Si -1.884 -2.109 -1.890", "Si -2.624 -2.673 0.261", "Si -0.794 -3.645 1.363", "Si 0.887 -2.042 1.697", "Si 1.629 -1.254 -0.386", "Si -0.029 -0.192 2.800", "Ge -1.434 0.848 1.131", "Si -3.287 -0.692 1.324", "F -0.493 2.045 -3.318", "O 2.861 2.688 -2.234", "O 1.491 2.940 1.321", "O 3.984 2.432 0.260", "H 0.618 2.678 -0.144", "H -2.702 2.362 -2.449", "H 0.572 -0.823 -3.269", "H -1.472 -3.347 -2.616", "H -2.994 -1.501 -2.681", "H -3.712 -3.692 0.137", "H -0.272 -4.797 0.571", "H -1.223 -4.191 2.684", "H 2.042 -2.678 2.401", "H 2.545 -0.096 -0.179", "H 2.439 -2.316 -1.055", "H 1.125 0.692 3.177", "H -0.617 -0.624 4.107", "H -2.023 2.054 1.982", "H -4.496 -0.208 0.587", "H -3.783 -1.041 2.694", "H 1.930 2.704 -1.908", "H 2.924 1.878 -2.764", "H 1.305 2.277 2.005", "H 2.415 2.744 1.025", "H 3.669 2.479 -0.678", "H 4.175 1.493 0.406"], "intermediate 2": ["O -0.841 -3.794 -0.865", "Si -0.358 -2.354 -1.443", "O 1.216 -2.124 -1.036", "Si -1.778 -0.589 -0.860", "Si -1.339 0.109 1.346", "Si -0.034 2.046 1.549", "Si -1.065 3.678 0.219", "Si -0.738 3.117 -2.033", "Si -1.860 1.106 -2.499", "Si 1.561 2.898 -2.445", "Ge 2.398 0.895 -1.377", "Si 2.198 1.717 0.896", "F -0.393 -2.552 -3.061", "O -1.759 -4.000 1.598", "O 0.383 -3.527 3.193", "O 2.207 -2.313 1.564", "H 1.842 -2.262 0.652", "H 1.609 -1.221 -1.253", "H -3.137 -1.211 -0.847", "H -2.664 0.371 1.982", "H -0.726 -1.025 2.089", "H -0.134 2.460 2.984", "H -0.464 5.018 0.486", "H -2.517 3.780 0.546", "H -1.378 4.159 -2.895", "H -1.371 0.535 -3.786", "H -3.308 1.409 -2.695", "H 2.180 4.209 -2.062", "H 1.710 2.836 -3.935", "H 3.946 1.238 -1.536", "H 2.737 0.715 1.877", "H 2.904 2.991 1.258", "H -1.194 -3.864 0.073", "H -2.420 -3.311 1.766", "H -1.007 -3.796 2.215", "H 0.163 -2.900 3.899", "H 1.045 -3.052 2.627", "H 2.385 -1.391 1.809"], "saddle 3": ["O 2.917 -1.512 -1.413", "Si 1.745 -0.579 -2.088", "O 0.307 -1.284 -2.171", "Si 1.744 1.572 -1.148", "Si -0.103 2.884 -1.796", "Si -1.910 3.005 -0.297", "Si -1.097 3.341 1.877", "Si 0.203 1.494 2.512", "Si 2.127 1.529 1.173", "Si -1.021 -0.496 2.299", "Ge -1.794 -0.854 0.051", "Si -3.211 1.054 -0.307", "F 2.317 -0.381 -3.611", "O 0.120 -4.197 0.498", "O 2.310 -2.634 0.947", "O 0.084 -3.942 -2.210", "H 2.708 -1.922 -0.528", "H -0.561 -1.080 -1.223", "H 2.946 2.250 -1.725", "H -0.586 2.406 -3.124", "H 0.396 4.276 -2.002", "H -2.721 4.195 -0.700", "H -2.244 3.511 2.815", "H -0.280 4.586 1.951", "H 0.651 1.680 3.927", "H 2.896 2.759 1.523", "H 3.005 0.368 1.495", "H -0.130 -1.608 2.751", "H -2.124 -0.429 3.308", "H -2.824 -2.025 0.251", "H -3.901 0.973 -1.631", "H -4.297 1.244 0.704", "H 1.491 -3.182 0.834", "H -0.687 -3.786 0.844", "H 2.082 -1.968 1.612", "H 0.163 -2.949 -2.266", "H -0.754 -4.157 -2.646", "H 0.031 -4.141 -0.489"], "the products' complex": ["O 2.106 -1.785 0.067", "Si 2.051 -1.012 -1.388", "O 1.052 -1.599 -2.463", "Si 1.978 1.303 -0.944", "Si 0.073 2.556 -1.525", "Si -1.671 2.722 0.044", "Si -0.809 3.120 2.191", "Si 0.714 1.428 2.763", "Si 2.539 1.657 1.307", "Si -0.362 -0.659 2.730", "Ge -1.609 -1.061 0.728", "Si -2.999 0.797 0.166", "F 3.604 -1.167 -1.939", "O 0.655 -4.056 0.438", "O -1.292 -0.719 -3.360", "O -0.167 -3.898 -2.137", "H 1.556 -2.597 0.218", "H -0.661 -1.284 -0.455", "H 3.068 1.938 -1.749", "H -0.481 2.087 -2.828", "H 0.549 3.951 -1.755", "H -2.520 3.881 -0.365", "H -1.931 3.174 3.170", "H -0.114 4.438 2.229", "H 1.195 1.670 4.157", "H 3.051 3.046 1.497", "H 3.638 0.731 1.703", "H 0.614 -1.758 2.964", "H -1.323 -0.672 3.870", "H -2.453 -2.346 0.904", "H -3.693 0.547 -1.127", "H -4.042 0.998 1.210", "H -1.273 0.248 -3.382", "H -0.090 -3.899 1.037", "H -0.397 -0.984 -3.002", "H 0.298 -3.013 -2.282", "H -1.112 -3.701 -2.224", "H 0.256 -4.082 -0.472"]}, "run_times": ["search by a learned potential (OrbMol-v2) plus a model of solvation (38 atoms): 961 s on 32 vCPUs (AMD EPYC).", "convergence of saddles, with the descents to their ends, by B3LYP-D4 in C-PCM water, in PySCF, 4 runs (38 atoms): 1,808 to 2,596 s each on 32 vCPUs (AMD EPYC).", "relaxation of the lowest candidates by B3LYP-D4 in C-PCM water, in PySCF, 4 runs (38 atoms): 1,140 to 1,523 s each on 32 vCPUs (AMD EPYC, Intel Xeon).", "vibrations by B3LYP-D4 in C-PCM water, in PySCF, 16 runs (28 to 38 atoms): 830 to 2,520 s each on 32 vCPUs (AMD EPYC, Intel Xeon).", "def2-TZVPD single points in PySCF, in four functionals in SMD water, and in ωB97M-V also in C-PCM and a vacuum, 8 runs (38 atoms): 1,036 to 1,510 s each on 16 vCPUs (AMD EPYC, Intel Xeon).", "search by a learned potential (OrbMol-v2) plus a model of solvation, 3 runs (10 to 30 atoms): 170 to 849 s each on 16 vCPUs (AMD EPYC, Intel Xeon).", "relaxation of the lowest candidates by B3LYP-D4 in C-PCM water, in PySCF, 2 runs (28 to 30 atoms): 655 to 1,099 s each on 16 vCPUs (AMD EPYC).", "relaxation of the lowest candidates by B3LYP-D4 in C-PCM water, in PySCF, 2 runs (2 to 10 atoms): 12 to 149 s each on 4 vCPUs (AMD EPYC, Intel Xeon).", "vibrations by B3LYP-D4 in C-PCM water, in PySCF, 2 runs (2 to 10 atoms): 7 to 75 s each on 4 vCPUs (AMD EPYC, Intel Xeon).", "search by a learned potential (OrbMol-v2) plus a model of solvation (2 atoms): 11 s on 4 vCPUs (AMD EPYC).", "def2-TZVPD single points in PySCF, in four functionals in SMD water, and in ωB97M-V also in C-PCM and a vacuum, 2 runs (28 to 30 atoms): 785 to 1,122 s each on 8 vCPUs (AMD EPYC, Intel Xeon).", "def2-TZVPD single points in PySCF, in four functionals in SMD water, and in ωB97M-V also in C-PCM and a vacuum, 2 runs (2 to 10 atoms): 11 to 136 s each on 4 vCPUs (AMD EPYC, Intel Xeon)."]}